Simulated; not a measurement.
{"formula": "SrPdAu", "space_group": "C2/m", "property": "orbital make-up of the electronic states", "method": {"name": "r²SCAN, with Löwdin's projections of the states", "program": "our DFT code", "known_error": "In our tests on 61 crystals, our DFT code and VASP agreed within 0.05 eV on a centre and 1 point on a share nine times in ten, but another choice of orbitals often changes a share by 10 to 60% of itself, and typically moves a centre by 0.1 eV, or by 0.3 for an early metal's d and 0.7 for a metal's p."}, "notes": ["Our DFT code projects the states on free atoms' orbitals, made orthogonal by Löwdin's method, and our own script averages over energy, so counts and shares are approximate.", "A shell's centre is the mean energy of the middle 80% of its filled states, over all its element's atoms, and its marks are the means around their 10% and 90% points. Its count includes its share of the bonds, so a formally empty shell has one too.", "Energies are from the Fermi level, and states are counted down to −12 eV. A shell may have gaps between its marks, so its centre is a mean and needn't be a level. Weight in a distant band can pull a mark far out, and the centre too.", "Densities of states are of both spins, and are converged to about 5%, except beside narrow peaks and in dips. Those at the Fermi level are averaged over about 0.1 eV, so beside a steep edge they take in its tail.", "The empty d shell of Sr is projected on for the shares, and not for the counts.", "The d shell of Sr is wide enough to take in part of the neighbours' states, so its weight at the Fermi level can be too high.", "These states are calculated without spin–orbit coupling, which would split Au 5d."], "caution": "Some of these results are doubtful; see the notes after them.", "values": {"filled_shells": {"Pd 4d": {"electrons_per_atom": 9.6, "centre_eV": -2.19, "lower_mark_eV": -4.0, "upper_mark_eV": -1.2}, "Au 5d": {"electrons_per_atom": 9.8, "centre_eV": -4.33, "lower_mark_eV": -5.1, "upper_mark_eV": -2.5}}, "states_at_the_fermi_level_per_eV_per_atom": 0.35, "mean_states_per_eV_per_atom_in_ranges_from_the_fermi_level": {"−1.5 to 0 eV": 0.8, "−0.3 to 0 eV": 0.33, "0 to 0.3 eV": 0.35, "0 to 1.5 eV": 0.37}, "shares_at_the_fermi_level_percent": {"Sr 4d": 31, "Pd 4d": 20, "Au 5d": 7, "the rest": 42}, "states_at_the_fermi_level_per_eV_per_atom_of_its_element": {"Sr 4d": 0.32, "Pd 4d": 0.21, "Au 5d": 0.072}}, "structure": {"cell": {"a": 10.898, "b": 4.632, "c": 7.551, "beta": 132.49}, "sites": [["Sr", "4i", 0.0441, 0, 0.2932], ["Pd", "4i", 0.3418, 0, 0.2924], ["Au", "4i", 0.3317, 0, 0.8835]], "relaxed_in": "r²SCAN", "starting_structure": "a calculated one from the Alexandria database"}, "ground_state": {"method": "r²SCAN", "program": "our DFT code", "energy_above_hull_meV_per_atom": 58, "magnetic_order": "none"}, "repeats": [{"of": "the analysis of the shells", "report": ["Our own script projected VASP's r²SCAN states of our DFT code's structure on free atoms' orbitals, made orthogonal by Löwdin's method, so counts and shares are approximate.", "Filled states per atom, of the shells that this analysis covers, with their centre, and in brackets their mean energies around the 10% and the 90% mark: Pd 4d, 9.6 electrons at −2.18 eV (−4.01 to −1.17); Au 5d, 9.8 electrons at −4.35 eV (−5.09 to −2.58).", "Energies are from the Fermi level, and states are counted down to −12 eV. A shell may have gaps between its marks, and a little weight in a distant band can pull either one far out."]}, {"of": "the analysis of the Fermi level", "report": ["Our own script projected VASP's r²SCAN states of our DFT code's structure on free atoms' orbitals, made orthogonal by Löwdin's method, so counts and shares are approximate.", "States at the Fermi level, per eV and per atom of each element: Sr 4d 0.338, Pd 4d 0.217 and Au 5d 0.073. So the states there are 31% Sr 4d, 20% Pd 4d, 7% Au 5d and 42% in other orbitals. The d shell of Sr is wide enough to take in part of its neighbours' states, so its share can be too high.", "All the states, of both spins, per eV and atom: 0.361 at the Fermi level. Below it they average 0.333 over 0.3 eV and 0.803 over 1.5 eV, and above it 0.347 and 0.364.", "Within 1.5 eV of the Fermi level, and averaged over about 0.1 eV, that density is highest (2.20) at −1.40 eV, and stays above half of that from −2.78 to −1.12 eV, which reaches beyond those 1.5 eV. It is lowest (0.26) at +0.65 eV."]}], "notes_on_the_results": {"notes": ["Within 1.5 eV of the Fermi level the density of states, per eV and atom and averaged over about 0.1 eV, is highest (2.21) at −1.40 eV. It stays above half of that from −2.78 to −1.12 eV, which reaches beyond those 1.5 eV. Within 1.5 eV of the Fermi level it is lowest (0.27) at +0.65 eV.", "The rest of the states lies in shells that aren't named, such as most elements' outer s, or in no orbital, as between the atoms. At the Fermi level it is so large that the named shells are a poor description. Most metals' empty p shells aren't projected on, so their neighbours' counts and shares take in part of that weight.", "The remaining notes are on the crystal's structure and ground state.", "Another structure of this formula, one from Alexandria in space group Imma, lies 37 meV per atom below the crystal."]}, "run_times": {"this_property": ["Our DFT code, r²SCAN single point with density of states, 2 runs (6 atoms, 9×9×9 k-mesh, 16×16×16 k-mesh for the density of states): 58 to 74 s each on 16 vCPUs (Intel Xeon).", "Of these, the runs added for the analysis of the shells (methods run: r²SCAN) used 20 vCPU-minutes.", "Of these, the runs added for the analysis of the Fermi level (methods run: r²SCAN) used 15 vCPU-minutes.", "A calculation may also rest on runs that weren't added for it."]}}